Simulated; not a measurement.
{"formula": "NaTl3Th2Se6", "space_group": "C2/m", "property": "relaxed structure and formation energy", "method": {"name": "r²SCAN+rVV10", "program": "our DFT code"}, "notes": ["A learned potential took the relaxation's first steps, and DFT finished it. No distortion of lower symmetry was looked for, except any that an order of spins or orbitals brings, so the crystal may be unstable against one.", "The values with spin–orbit coupling rest on a further run, with no atom moved. All the others leave it out. In our tests on ThN and ThTe, the coupling raised the formation energy by 0.01 eV per atom in our DFT code, but by 0.06 and 0.03 in VASP.", "The hull is built from a list of measured and predicted phases of these elements, in the same method. Most of those were relaxed by a learned potential and then loosely by DFT, which in a few left the potential's cell as it was.", "In our tests the cohesive energies of Th to Cm missed by up to 1 eV per atom.", "Without spin–orbit coupling, which lowers free atoms of Tl, Pb, Bi and Po, the cohesive energy is too high.", "A label such as Tl1 counts that element's sites, in the structure's order.", "The formation energy is relative to bcc Na, hcp Tl, fcc Th and trigonal Se.", "Our list of phases has no other structure of this formula, so none was compared.", "Thorium has no stable isotope, so this crystal is radioactive.", "The gap in r²SCAN+rVV10 is typically 20 to 30% too narrow, by our tests."], "values": {"formation_energy_eV_per_atom": -1.347, "energy_above_hull_meV_per_atom": 42, "cohesive_energy_eV_per_atom": 4.44, "band_gap_eV": 1.69, "gap_is_direct": false, "least_direct_gap_eV": 1.81, "density_g_per_cm3": 7.16, "volume_Å3_per_atom": 30.43, "magnetic_order": "none", "formation_energy_with_spin_orbit_eV_per_atom": -1.309, "band_gap_with_spin_orbit_eV": 1.63, "least_direct_gap_with_spin_orbit_eV": 1.77, "dimensions_of_bonding": 3, "is_polar": false, "nearest_neighbours_Å": {"Th–Se": 2.75, "Na–Se": 3.01, "Tl–Se": 3.2}, "neighbours": {"Na": "6 Se (4 at 3.01 and 2 at 3.15 Å) [NaSe₆ octahedron, angles 86 to 94°]", "Tl1 and Tl2": "6 Se at 3.20 to 3.42 Å [TlSe₆ octahedron, angles 76 to 104°]", "Th": "6 Se at 2.75 to 3.03 Å [ThSe₆ octahedron, uneven bonds, angles 82 to 96°]", "Se1": "2 Th at 2.91 Å, 1 Na at 3.15 Å and 3 Tl (2 at 3.28 and 1 at 3.36 Å)", "Se2": "3 Th (2 at 2.97 and 1 at 3.03 Å) and 3 Tl (1 at 3.38 and 2 at 3.42 Å)", "Se3": "1 Th at 2.75 Å, 2 Na at 3.01 Å and 3 Tl (1 at 3.20 and 2 at 3.27 Å)"}, "lowest_mixture_of_other_formulas": [{"formula": "Tl2ThSe3", "space_group": "C2/m", "share_of_atoms": 0.75, "formation_energy_eV_per_atom": -1.264, "structure_is_from": "Alexandria"}, {"formula": "Na2ThSe3", "space_group": "C2/m", "share_of_atoms": 0.25, "formation_energy_eV_per_atom": -1.76, "structure_is_from": "Alexandria"}], "energy_above_that_mixture_meV_per_atom": 42}, "structure": {"cell": {"a": 19.772, "b": 4.305, "c": 9.069, "beta": 108.91}, "sites": [["Na", "2a", 0, 0, 0], ["Tl", "2c", 0, 0, 0.5], ["Tl", "4i", 0.3461, 0, 0.1758], ["Th", "4i", 0.3386, 0, 0.6837], ["Se", "4i", 0.1683, 0, 0.1059], ["Se", "4i", 0.177, 0, 0.5512], ["Se", "4i", 0.485, 0, 0.7592]], "relaxed_in": "r²SCAN+rVV10", "before_relaxation": {"source": "a calculated one from the Alexandria database", "space_group": "C2/m", "cell": {"a": 19.958, "b": 4.348, "c": 9.21, "beta": 108.42}, "sites": [["Na", "2a", 0, 0, 0], ["Tl", "2c", 0, 0, 0.5], ["Tl", "4i", 0.3455, 0, 0.1696], ["Th", "4i", 0.3382, 0, 0.6798], ["Se", "4i", 0.1691, 0, 0.1133], ["Se", "4i", 0.1775, 0, 0.5511], ["Se", "4i", 0.4838, 0, 0.757]]}}, "notes_on_the_results": {"notes": ["Through its 6 Se, Na shares edges with 2 Na, 6 Tl and 4 Th, and corners with 6 Tl. Through its 6 Se, Tl1 shares edges with 2 Na, 6 Tl and 4 Th, and corners with 4 Na and 2 Th. Through its 6 Se, Tl2 shares edges with 2 Na, 6 Tl and 4 Th, and corners with 1 Na and 5 Th. Through its 6 Se, Th shares edges with 2 Na, 6 Tl and 4 Th, and corners with 6 Tl.", "No moments survive from a start with parallel spins.", "The band gap is indirect, from the zone-boundary point k = (1, 0, −0.5) to the zone-boundary point k = (1, 0, 0). The least direct gap lies at the zone-boundary point k = (1, 0, −0.5). Here k is in the reciprocal axes of the conventional cell."], "on_the_method": {"known_error": "On compounds with a large volume per atom in our tests, it missed measured formation enthalpies by 0.06 eV per atom and volumes by 1.7% on average. Its competing phases and elements may have used any of our builds. Put on one zero, their energies agreed within 0.13 meV per atom in nine of ten, but about one magnetic run in fifty ended in another state."}}, "run_times": {"relaxation_and_ground_state": ["The learned potential PET-MAD, first guess at the structure, which DFT may not use (12 atoms): 16 s on 4 vCPUs (Intel Xeon).", "Our DFT code, r²SCAN+rVV10 single point, 2 runs (12 atoms): 23 s (20 k-points) and 36 s (24 k-points, spin-polarised) on 4 vCPUs (Intel Xeon).", "Our DFT code, r²SCAN+rVV10 relaxation, 2 runs (12 atoms): 10 s (108 k-points, 4 steps) and 22 s (24 k-points, 9 steps) on 16 vCPUs.", "Our DFT code, r²SCAN+rVV10 single point with band energies (12 atoms, 24 k-points, bands at 65 k-points): 14 s on 16 vCPUs (Intel Xeon).", "Our DFT code, r²SCAN+rVV10 single point with band energies (12 atoms, 24 k-points, bands at 10 k-points): 26 s on 4 vCPUs (Intel Xeon).", "Our DFT code, r²SCAN+rVV10+SOC single point with band energies (12 atoms, 20 k-points, bands at 10 k-points): 20 s on 16 vCPUs (Intel Xeon).", "Together these used 24 vCPU-minutes."]}}